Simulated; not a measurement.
{"formula": "NiPt2Sn8", "space_group": "P-1", "property": "Bader charges", "method": {"name": "r²SCAN, with Bader's analysis of the density", "program": "our DFT code", "known_error": "In our tests on over 100 crystals, our DFT code's and VASP's mean charges of an element differed by 0.01 e in the median, and by about 0.3 e at most, in perchlorates, where our DFT code's match a calculation with all the electrons."}, "notes": ["Sites are numbered by element in the order of the structure's list, and are given only where an element's atoms differ by 0.05 e or more.", "A Bader charge is not an oxidation state: in a salt it's usually smaller, and in an alloy it also counts how the atoms share the space.", "Our own script averages the atoms' charges, and gives any maximum of the density on a bond between two like atoms of a non-metal or metalloid to those atoms.", "Electrons between the atoms, as in an electride, count as an atom's unless the density has a maximum there.", "The values leave out spin–orbit coupling.", "The remaining notes are on the crystal's structure and ground state.", "r²SCAN puts grey tin, the reference for Sn, about 0.1 eV per atom too far below white tin, the metal (against the real difference in Mehl et al., arXiv:2010.07168). So a metal's formation energy can be about 0.1 eV too high for each Sn atom, as our fit to measured intermetallics also finds, with a wide scatter. That changes its energy above the hull only where elemental Sn is a competing phase."], "caution": "The crystal's structure or ground state is in some doubt; see the notes after the results.", "values": {"mean_charges_e": {"Ni": -0.6, "Pt": -1.12, "Sn": 0.35}, "charges_of_unlike_sites_e": {"Sn1": 0.42, "Sn2": 0.27, "Sn3": 0.29, "Sn4": 0.43}, "mean_basin_volumes_Å3": {"Ni": 15.5, "Pt": 23.6, "Sn": 24.0}}, "structure": {"cell": {"a": 5.598, "b": 6.817, "c": 7.036, "alpha": 105.95, "beta": 91.57, "gamma": 98.07}, "sites": [["Ni", "1a", 0, 0, 0], ["Pt", "2i", 0.3314, 0.4331, 0.6273], ["Sn", "2i", 0.1732, 0.6791, 0.4054], ["Sn", "2i", 0.1802, 0.6691, 0.9602], ["Sn", "2i", 0.2776, 0.0838, 0.7423], ["Sn", "2i", 0.3391, 0.1889, 0.2527]], "relaxed_in": "r²SCAN", "starting_structure": "a calculated one from the Alexandria database"}, "ground_state": {"method": "r²SCAN", "program": "our DFT code", "energy_above_hull_meV_per_atom": 109, "magnetic_order": "none"}, "notes_on_the_results": {"notes": ["The remaining notes are on the crystal's structure and ground state.", "Started from a learned potential's guess instead, DFT relaxes the crystal into another form, with space group P-1 and 23.31 Å³ per atom, which is 4 meV per atom lower."]}, "run_times": {"this_property": ["Our DFT code, r²SCAN single point with Bader charges (11 atoms, 360 k-points): 31 s on 16 vCPUs (AMD EPYC)."]}}